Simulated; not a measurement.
{"formula": "V2ZnC", "space_group": "P6_3/mmc", "property": "relaxed structure and formation energy", "method": {"name": "r²SCAN", "program": "dft", "known_error": "On alloys and other crystals with few anions or none in our tests, it missed measured formation enthalpies by 0.05 eV per atom and volumes by 1.5% on average. Its competing phases and elements may have used any of our builds. Put on one zero, their energies agreed within 0.13 meV per atom in nine of ten, but about one magnetic run in fifty ended in another state."}, "notes": ["A learned potential took the relaxation's first steps, and DFT finished it. No distortion of lower symmetry was looked for, except any that an order of spins or orbitals brings, so the crystal may be unstable against one.", "The hull is built from a list of measured and predicted phases of these elements, in the same method. Most of those were relaxed by a learned potential and then loosely by DFT, which in a few left the potential's cell as it was.", "In our tests the cohesive energies of 22 transition metals missed by 0.4 eV per atom on average, and a compound carries its elements' errors in proportion.", "The states at the Fermi level are averaged over about 0.1 eV.", "The formation energy is relative to bcc V, hcp Zn and graphite.", "Our list of phases has no other structure of this formula, so none was compared."], "values": {"formation_energy_eV_per_atom": -0.431, "energy_above_hull_meV_per_atom": 6, "cohesive_energy_eV_per_atom": 5.04, "band_gap_eV": 0.0, "states_at_fermi_level_per_eV_per_atom": 0.42, "unenhanced_sommerfeld_coefficient_mJ_per_K2_per_mol_of_atoms": 0.99, "density_g_per_cm3": 6.31, "volume_Å3_per_atom": 11.79, "magnetic_order": "none", "dimensions_of_bonding": 3, "is_polar": false, "nearest_neighbours_Å": {"V–C": 2.0, "V–Zn": 2.73}, "neighbours": {"V": "3 C at 2.00 Å, 3 Zn at 2.73 Å and 9 V (3 at 2.76 and 6 at 2.89 Å)", "Zn": "6 V at 2.73 Å and 6 Zn at 2.89 Å [anticuboctahedron]", "C": "6 V at 2.00 Å [CV₆ octahedron]"}, "lowest_mixture_of_other_formulas": [{"formula": "V2C", "space_group": "Pnma", "share_of_atoms": 0.438, "formation_energy_eV_per_atom": -0.572, "structure_is_by_analogy": true}, {"formula": "VZn3", "space_group": "Pm-3m", "share_of_atoms": 0.333, "formation_energy_eV_per_atom": -0.106, "structure_is_from": "the Materials Project"}, {"formula": "V6C5", "space_group": "P3_112", "share_of_atoms": 0.229, "formation_energy_eV_per_atom": -0.662, "structure_is_from": "the Materials Project"}], "energy_above_that_mixture_meV_per_atom": 6}, "structure": {"cell": {"a": 2.892, "c": 13.023}, "sites": [["V", "4f", "1/3", "2/3", 0.5843], ["Zn", "2c", "1/3", "2/3", 0.25], ["C", "2a", 0, 0, 0]], "relaxed_in": "r²SCAN", "before_relaxation": {"source": "a calculated one, made by putting other elements into a structure from the Materials Project or the Crystallography Open Database and relaxing it with the learned potential PET-OMat", "space_group": "P6_3/mmc", "cell": {"a": 2.912, "c": 13.095}, "sites": [["V", "4f", "1/3", "2/3", 0.5844], ["Zn", "2c", "1/3", "2/3", 0.25], ["C", "2a", 0, 0, 0]]}}, "notes_on_the_results": {"notes": ["Through its 3 C, V shares edges with 3 V, and corners with 9 V (V–C–V 93 to 180°). That count leaves out Zn.", "The V₂C in the mixture lies 9 meV per atom below a measured form, which is in space group Pbcn (COD 1533881).", "The relaxed crystal is itself among the listed phases, one from OQMD.", "No lower state came from starting with parallel or opposed spins."]}, "run_times": {"relaxation_and_ground_state": ["r²SCAN single point, 8 runs (8 atoms): from 5 s to 28 s (both of those: 432 k-points, spin-polarised, light settings) on 4 vCPUs, summing to 79 s.", "r²SCAN single point, 2 runs (16 atoms, 216 k-points, spin-polarised, light settings): 9 to 11 s each on 16 vCPUs (AMD EPYC).", "r²SCAN relaxation (8 atoms, 507 k-points, 8 steps): 11 s on 4 vCPUs (Intel Xeon 6975P-C).", "r²SCAN single point with band energies (8 atoms, 588 k-points, bands at 192 k-points): 9 s on 4 vCPUs (AMD EPYC 9R45).", "Together these used 12 vCPU-minutes."]}}